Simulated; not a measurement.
{"formula": "RbTlCl3", "space_group": "R-3", "property": "band gap", "method": {"name": "HSE06, without phonons or spin–orbit coupling, but for the values that name the coupling", "program": "dft", "known_error": "In our tests on 150 semiconductors to which it gave 1 to 4 eV, HSE06 missed the measured gap by 0.3 eV on average, and was up to about 1 eV too narrow in ionic ones."}, "notes": ["HSE06's band edges were sought on its k-mesh, at points where the ground state's bands lie at or near their edges, and where its own levels pointed to a narrower gap. So a place that symmetry doesn't fix is usually taken from those bands, and is only rough.", "The change that spin–orbit coupling makes to the gap is from HSE06 made self-consistent with it.", "Coordinates of k are in the reciprocal axes of the conventional cell."], "structure": {"cell": {"a": 7.963, "c": 17.552}, "sites": [["Rb", "6c", 0, 0, 0.2425], ["Tl", "3a", 0, 0, 0], ["Tl", "3b", 0, 0, 0.5], ["Cl", "18f", 0.0409, 0.4313, 0.7512]], "relaxed_in": "r²SCAN+rVV10", "starting_structure": "a calculated one from the Alexandria database"}, "values": {"band_gap_eV": 2.23, "gap_type": "indirect", "valence_top_at": "zone-boundary point k = (0, 0.5, 1)", "conduction_bottom_at": "zone-boundary point k = (0.5, 0, 0.5)", "least_direct_gap_eV": 2.66, "least_direct_gap_at": "near k = (0.33, 0.33, 0.5)", "band_gap_with_spin_orbit_eV": 2.2, "least_direct_gap_with_spin_orbit_eV": 2.64}, "ground_state": {"method": "r²SCAN+rVV10", "program": "dft", "energy_above_hull_meV_per_atom": 29, "band_gap_eV": 1.71, "band_gap_with_spin_orbit_eV": 1.69, "magnetic_order": "none"}, "run_times": {"this_property": ["HSE06 single point with band energies, 2 runs (10 atoms): 13 s (3×3×3 k-mesh, bands at 4 k-points) and 18 s (16 k-points, bands at 2 k-points) on 16 vCPUs (Intel Xeon).", "HSE06+SOC single point with band energies (10 atoms, 16 k-points, bands at 2 k-points): 52 s on 16 vCPUs (AMD EPYC).", "Together these used 22 vCPU-minutes."]}}